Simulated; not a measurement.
{"formula": "WS2", "space_group": "P6_3/mmc", "property": "relaxed structure and formation energy", "method": {"name": "r²SCAN+rVV10", "program": "our DFT code", "known_error": "On layered crystals in our tests, it missed measured formation enthalpies by 0.08 eV per atom and volumes by 1.9% on average. Its competing phases and elements may have used one too. Put on one zero, their energies agreed within 0.13 meV per atom in nine of ten, but about one magnetic run in fifty ended in another state."}, "notes": ["A learned potential took the relaxation's first steps, and DFT finished it. No distortion of lower symmetry was looked for, except any that an order of spins or orbitals brings, so the crystal may be unstable against one.", "The values with spin–orbit coupling rest on a further run, with no atom moved. All the others leave it out. In our tests on six compounds, our DFT code and VASP differed by 0.01 eV per atom on average in the coupling's effect on the formation energy.", "The hull is built from a list of measured and predicted phases of these elements, in the same method. Most of those were relaxed by a learned potential and then loosely by DFT, which in a few left the potential's cell as it was.", "In our tests the cohesive energies of 22 transition metals missed by 0.4 eV per atom on average, and a compound carries its elements' errors in proportion.", "A crystal with this formula and space group has been made, but this one began from another, predicted structure, and needn't have the same arrangement of atoms.", "The formation energy is relative to bcc W and orthorhombic S₈.", "The list of phases keeps few compounds that are far from stable, so others may well be bound, and the lowest mixture would then be lower.", "The gap in r²SCAN+rVV10 is typically 20 to 30% too narrow, by our tests."], "values": {"formation_energy_eV_per_atom": -0.91, "energy_above_hull_meV_per_atom": 6, "cohesive_energy_eV_per_atom": 5.76, "band_gap_eV": 1.22, "gap_is_direct": false, "least_direct_gap_eV": 1.95, "density_g_per_cm3": 7.48, "volume_Å3_per_atom": 18.34, "magnetic_order": "none", "formation_energy_with_spin_orbit_eV_per_atom": -0.886, "band_gap_with_spin_orbit_eV": 1.16, "least_direct_gap_with_spin_orbit_eV": 1.68, "dimensions_of_bonding": 2, "is_polar": false, "nearest_neighbours_Å": {"W–S": 2.41}, "neighbours": {"W": "6 S at 2.41 Å and 6 W at 3.17 Å [WS₆ trigonal prism]", "S": "3 W at 2.41 Å"}, "lowest_mixture_of_other_formulas": [{"formula": "S", "share_of_atoms": 0.667}, {"formula": "W", "share_of_atoms": 0.333}], "energy_above_that_mixture_meV_per_atom": -910}, "measured": ["Measured: band gap 1.4 eV (indirect, bulk).", "Measured: band gap 1.35 eV (2H, single crystal, 300 K, indirect, optical absorption).", "Measured: cohesive energy 5.71 eV per atom (heats of formation).", "Measured: cohesive energy 5.78 eV per atom.", "Measured: density 7.5 g/cm³ (tungstenite, hexagonal, 283 K).", "Measured: density 7.7325 g/cm³ (molybdenite, 299 K, X-ray diffraction).", "Measured: density 7.5 g/cm³ (hexagonal, 298 K).", "Measured: formation enthalpy -259.4 kJ/mol (C7, 298.15 K).", "Measured: formation enthalpy -62 kcal/mol (298 K).", "Measured: smallest direct gap 1.97 eV (spectroscopic ellipsometry).", "Measured: smallest direct gap 2.0 eV (300 K, A exciton transition energy, exciton binding not added).", "Measured: smallest direct gap 1.97 eV (roughly, as the A exciton's energy, at an unstated temperature, by spectroscopic ellipsometry, on exfoliated multilayer flakes).", "Measured: volume 17.68 Å³/atom (diffraction)."], "structure": {"cell": {"a": 3.173, "c": 12.623}, "sites": [["W", "2b", 0, 0, 0.25], ["S", "4f", "1/3", "2/3", 0.1263]], "relaxed_in": "r²SCAN+rVV10", "before_relaxation": {"source": "a calculated one from the Open Quantum Materials Database", "space_group": "P6_3/mmc", "cell": {"a": 3.186, "c": 13.128}, "sites": [["W", "2b", 0, 0, 0.25], ["S", "4f", "1/3", "2/3", 0.1304]]}}, "notes_on_the_results": {"notes": ["Through its 6 S, W shares edges with 6 W.", "The strongest bonds, judged by their lengths, form layers, and the shortest contact between those is S–S at 3.68 Å.", "The crystal lies 6 meV per atom above another structure of this formula, a measured one (COD 9012191) in space group P6_3/mmc too but with its atoms arranged differently. That structure has a formation energy of −0.916 eV per atom and 18.1 Å³ per atom, and is listed with 6 atoms in its primitive cell. On its own mesh of k-points, that structure's gap is 1.1 eV in r²SCAN+rVV10.", "No moments survive from a start with parallel spins.", "The band gap is indirect, from Γ to a point near k = (0.17, 0.17, 0). The least direct gap lies at H. Here k is in the reciprocal axes of the conventional cell."]}, "run_times": {"relaxation_and_ground_state": ["The learned potential PET-MAD, first guess at the structure, which DFT may not use (6 atoms): 11 s on 4 vCPUs (AMD EPYC).", "Our DFT code, r²SCAN+rVV10 single point, 2 runs (6 atoms): 5 s (98 k-points, spin-polarised) and 5 s (72 k-points) on 4 vCPUs (AMD EPYC).", "Our DFT code, r²SCAN+rVV10 relaxation, 2 runs (6 atoms): 8 s (98 k-points, 7 steps) and 8 s (432 k-points, 4 steps) on 4 vCPUs (AMD EPYC).", "Our DFT code, r²SCAN+rVV10 single point with band energies, 3 runs (6 atoms, 98 k-points): from 4 s (bands at 14 k-points) to 6 s (bands at 79 k-points) on 4 vCPUs (AMD EPYC), summing to 15 s.", "Our DFT code, r²SCAN+rVV10+SOC single point with band energies (6 atoms, 72 k-points, bands at 11 k-points): 7 s on 4 vCPUs (AMD EPYC).", "Together these used 3.9 vCPU-minutes."]}}